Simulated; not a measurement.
{"subject": "A step of wet etching: the Si–Ge bond of Si(OH)₂–Ge on an edge of a ten-atom cage cut from silicon and capped with H, as on a (100) face, with Si elsewhere, attacked in water by OH⁻, with 3 further water molecules", "context": "The cluster is a free molecule that stands for one site of SiGe, with no lattice to hold it. The etchant is met in TMAH, KOH and ammonia baths. Clusters and etchants are crossed systematically, so this needn't be a workable etch, and one step's rate isn't a film's etch rate.", "cluster_smiles": "O[Si:1]1(O)[SiH]2[SiH2][SiH]3[SiH2][SiH]([SiH2]2)[SiH2][GeH:2]1[SiH2]3", "etchant_smiles": "[OH-:3]", "numbered_atoms": "1 is the centre, 2 leaves it, and 3 or an atom like it attacks. Protons on N, O, S and halogens are free to move, so the names are of the starting forms.", "total_charge": -1, "method": {"search": "A learned potential (OrbMol-v2), with a correction for the solvent that we fitted to DFT, searched at random for the complexes, intermediates and saddles, with protons passing directly or by way of the other molecules. It kept only paths on which the named etchant breaks the named bond, though a water may bind the centre too, and which leave the cluster's other bonds whole. So an attack by another of the molecules, on another bond or on a capping group may be faster. Most of that search ran on a quicker network that we taught to copy the potential, which then refined the lowest. All structures are closed shells, so no path by way of radicals, or of the solid's own electrons and holes, was searched.", "structures_and_vibrations": "B3LYP-D4 in PySCF, in a C-PCM continuum of water with SMD's radii (but at least 2 Å for metals), then converged the lowest candidates, followed each saddle downhill to both its ends by relaxations in short steps, and gave the vibrations, by differences of its forces. Its basis is def2-SVP on H to F, and def2-TZVP on heavier atoms without the main groups' f functions, with diffuse functions on N, chalcogens and halogens. Every structure, vibration and energy here is from DFT or beyond. ", "energies": "Final energies are single points by PySCF, in the def2-TZVPD basis with density fitting, in SMD's continuum of water at 25 °C, with SMD18's radii for Br and I and at least 2 Å for each metal. Elements past Kr have def2's scalar-relativistic core potentials, and there is no other relativity, no spin–orbit coupling and no counterpoise correction. The second continuum is C-PCM, with 1.2 times the van der Waals radii (1.32 Å for H, and at least 2.4 Å for metals) and no surface tensions. The values in a vacuum are on the same structures. There most ions with two or more negative charges don't bind their last electrons, which only the basis holds in.", "charges_and_bond_orders": "Charges, Wiberg's bond orders (both in intrinsic atomic orbitals) and frontier levels are ωB97M-V's in SMD. Atoms are numbered by their lines in that point's own structure, and angles are in degrees.", "free_energies": "A free energy adds to each method's energy the zero-point and thermal terms of a rigid rotor and harmonic oscillator, with Grimme's free-rotor entropy for soft modes, at 1 mol/L. Each state is the lowest arrangement that was found for it, with no symmetry number or entropy of conformers, so values are for one bond. Changes of conformer and of hydrogen bonds, the moves of protons away from an intermediate's centre or within the reactants' and products' complexes, and a metal's uptake of water are all taken to be fast.", "barriers_and_rates": "The barrier is the largest rise in free energy along the path, from the separate reactants, their complex, or any intermediate that is reached before that rise's top. B3LYP-D4, with estimated thermal terms, judges which minima off the path are so reached. But where such a minimum seemed deep enough to raise the barrier, and its way in lay within about 30 kJ/mol of that top, ωB97M-V at 25 °C settles it for all methods. Every method's barrier is along the path that is lowest by ωB97M-V, which needn't be its own lowest. Rates are Eyring's, with no tunnelling or recrossing. The continuum is that of pure water at 25 °C at every temperature, which is a rough stand-in for a hot or concentrated bath, and its own entropy is counted in the energy. Bringing molecules together costs a gas's entropy here, so a barrier from the separate reactants probably grows too fast with temperature, by roughly 15 kJ/mol in 100 K, and these rates give no reliable activation energy."}, "known_errors": "These calculations missed their check against measurements, in every method. On 31 measured rates of molecules in water, ωB97M-V's barriers are 13 kJ/mol (17%) off on average, which is over a hundredfold in rate. It orders 49 of 53 clearly different pairs of molecules' rates rightly, but its differences are about as far off as the measured ones are large. Against 19 etch rates of Si, Ge and their compounds, each taken as one site's barrier, it's 27 kJ/mol (30%) off, and orders only 16 of 21 clear pairs rightly, so it doesn't predict selectivities. Its 22 activation energies are 30 kJ/mol (51%) too low on average. No molecule tested an oxidation, fluoride's attack on Si, or any bond of Si or Ge but Si–O, and nothing tested HfO₂, ZrO₂, a low-k film or any III–V compound but AlN. For bonds of Ge, ωB97M-V rightly makes SiGe slower than Si in TMAH, but with a barrier 40 kJ/mol (46%) too high. That of Ge in H₂O₂ is 57 (83%) too high, which wrongly makes it slower than Si there, though it really etches far faster. Water's own path also runs in such a bath, so a barrier above water's doesn't mean that this etchant slows the step. In our own tests, three new searches in place of the one, with an earlier and less thorough way of following them up, moved 102 barriers by 4 kJ/mol (6%) on average, 13 of them by over 10, and by at most 26. Converging and vibrating the structures again in a triple-zeta basis on every atom moved 21 smaller cases' barriers by 1.2 kJ/mol (1.4%) on average, and by at most 4. The forces leave out the grid's response. Adding it, on a finer grid, moved 34 structures' free energies by 0.3 kJ/mol on average (0.4% of a typical barrier), and by at most 3.", "separate_reactants": {"about": "The zero of every level is the cluster alone at 1 mol/L, and the etchant together with its waters at 1 mol/L, each in the continuum.", "cluster": {"centre": "Si2", "centre's_charge": 1.15, "centre's_neighbours": [{"atoms": "Si2–Ge11", "group": "GeH(Si)(Si), which leaves", "length_ang": 2.4, "bond_order": 0.89, "charge": -0.18}, {"atoms": "Si2–O1", "group": "OH", "length_ang": 1.663, "bond_order": 0.76, "charge": -0.9, "hydrogen_bonds_accepted": 0, "angle_from_the_leaving_atom": 110}, {"atoms": "Si2–O3", "group": "OH", "length_ang": 1.663, "bond_order": 0.76, "charge": -0.9, "hydrogen_bonds_accepted": 0, "angle_from_the_leaving_atom": 111}, {"atoms": "Si2–Si4", "group": "SiH(Si)(Si)", "length_ang": 2.342, "bond_order": 0.94, "charge": -0.01, "angle_from_the_leaving_atom": 111}], "highest_filled_eV": -8.875, "lowest_empty_eV": 0.431}, "etchant_with_its_waters": {"molecules": "OH⁻ + 3 H₂O", "highest_filled_eV": -9.85}}, "mechanism": "associative: the centre takes a new group, and the bond breaks afterwards", "lowest_path_found": [{"point": "the reactants' complex", "molecules": "GeSi₉H₁₅O₂⁻ + 4 H₂O", "free_energy_at_25_C_kJ_per_mol": {"ωB97M-V": -25.1, "PBE0-D3(BJ)": -27.2, "r²SCAN-D4": -30.6, "LC-ωPBE-D3(BJ)": -20.4, "ωB97M-V in C-PCM": -27.6}, "energy_without_thermal_terms_by_ωB97M-V_kJ_per_mol": -93.9, "centre": "Si2", "centre's_charge": 1.17, "centre's_neighbours": [{"atoms": "Si2–Ge11", "group": "GeH(Si)(Si), which leaves", "length_ang": 2.419, "bond_order": 0.83, "charge": -0.21}, {"atoms": "Si2–O1", "group": "OH", "length_ang": 1.67, "bond_order": 0.74, "charge": -0.93, "hydrogen_bonds_accepted": 0, "angle_from_the_leaving_atom": 106}, {"atoms": "Si2–O3", "group": "O", "length_ang": 1.606, "bond_order": 0.93, "charge": -1.02, "hydrogen_bonds_accepted": 3, "angle_from_the_leaving_atom": 111}, {"atoms": "Si2–Si4", "group": "SiH(Si)(Si)", "length_ang": 2.36, "bond_order": 0.89, "charge": -0.04, "angle_from_the_leaving_atom": 108}]}, {"point": "saddle 1", "what": "Between the two ends of its descents, Si2–O15 forms.", "unstable_mode_per_cm": "187i", "that_mode_mostly_changes": ["Si2–O15"], "free_energy_at_25_C_kJ_per_mol": {"ωB97M-V": 35.2, "PBE0-D3(BJ)": 39.5, "r²SCAN-D4": 30.2, "LC-ωPBE-D3(BJ)": 45.9, "ωB97M-V in C-PCM": 26.0}, "energy_without_thermal_terms_by_ωB97M-V_kJ_per_mol": -41.2, "centre": "Si2", "centre's_charge": 1.18, "centre's_neighbours": [{"atoms": "Si2–Ge11", "group": "GeH(Si)(Si), which leaves", "length_ang": 2.439, "bond_order": 0.82, "charge": -0.18}, {"atoms": "Si2–O1", "group": "OH", "length_ang": 1.67, "bond_order": 0.74, "charge": -0.9, "hydrogen_bonds_accepted": 0, "angle_from_the_leaving_atom": 96}, {"atoms": "Si2–O3", "group": "OH", "length_ang": 1.669, "bond_order": 0.73, "charge": -0.89, "hydrogen_bonds_accepted": 1, "angle_from_the_leaving_atom": 96}, {"atoms": "Si2–Si4", "group": "SiH(Si)(Si)", "length_ang": 2.352, "bond_order": 0.89, "charge": -0.03, "angle_from_the_leaving_atom": 104}, {"atoms": "Si2–O15", "group": "OH", "length_ang": 2.4, "bond_order": 0.19, "charge": -0.9, "hydrogen_bonds_accepted": 2, "angle_from_the_leaving_atom": 172}]}, {"point": "intermediate 1", "what": "an adduct", "molecules": "GeSi₉H₁₇O₃⁻ + 3 H₂O", "free_energy_at_25_C_kJ_per_mol": {"ωB97M-V": -11.2, "PBE0-D3(BJ)": -1.8, "r²SCAN-D4": -10.2, "LC-ωPBE-D3(BJ)": 8.5, "ωB97M-V in C-PCM": -16.1}, "energy_without_thermal_terms_by_ωB97M-V_kJ_per_mol": -93.8, "centre": "Si2", "centre's_charge": 1.31, "centre's_neighbours": [{"atoms": "Si2–Ge11", "group": "GeH(Si)(Si), which leaves", "length_ang": 2.603, "bond_order": 0.61, "charge": -0.27}, {"atoms": "Si2–O1", "group": "OH", "length_ang": 1.707, "bond_order": 0.67, "charge": -0.88, "hydrogen_bonds_accepted": 1, "angle_from_the_leaving_atom": 84}, {"atoms": "Si2–O3", "group": "OH", "length_ang": 1.704, "bond_order": 0.66, "charge": -0.87, "hydrogen_bonds_accepted": 1, "angle_from_the_leaving_atom": 84}, {"atoms": "Si2–Si4", "group": "SiH(Si)(Si)", "length_ang": 2.369, "bond_order": 0.85, "charge": -0.05, "angle_from_the_leaving_atom": 95}, {"atoms": "Si2–O15", "group": "OH", "length_ang": 1.774, "bond_order": 0.56, "charge": -0.91, "hydrogen_bonds_accepted": 1, "angle_from_the_leaving_atom": 171}]}, {"point": "saddle 2", "what": "Between the two ends of its descents, Si2–Ge11 breaks.", "unstable_mode_per_cm": "57i", "that_mode_mostly_changes": ["Si2–Ge11"], "free_energy_at_25_C_kJ_per_mol": {"ωB97M-V": -14.2, "PBE0-D3(BJ)": -1.7, "r²SCAN-D4": -9.2, "LC-ωPBE-D3(BJ)": 15.1, "ωB97M-V in C-PCM": -19.1}, "energy_without_thermal_terms_by_ωB97M-V_kJ_per_mol": -92.1, "note": "By ωB97M-V, with the thermal terms, it lies under a neighbouring minimum, and so is no barrier from that side.", "centre": "Si2", "centre's_charge": 1.43, "centre's_neighbours": [{"atoms": "Si2–Ge11", "group": "GeH(Si)(Si), which leaves", "length_ang": 3.004, "bond_order": 0.3, "charge": -0.39}, {"atoms": "Si2–O1", "group": "OH", "length_ang": 1.681, "bond_order": 0.69, "charge": -0.88, "hydrogen_bonds_accepted": 1, "angle_from_the_leaving_atom": 80}, {"atoms": "Si2–O3", "group": "OH", "length_ang": 1.678, "bond_order": 0.69, "charge": -0.87, "hydrogen_bonds_accepted": 1, "angle_from_the_leaving_atom": 78}, {"atoms": "Si2–Si4", "group": "SiH(Si)(Si)", "length_ang": 2.333, "bond_order": 0.9, "charge": -0.03, "angle_from_the_leaving_atom": 85}, {"atoms": "Si2–O15", "group": "OH", "length_ang": 1.715, "bond_order": 0.64, "charge": -0.9, "hydrogen_bonds_accepted": 1, "angle_from_the_leaving_atom": 172}]}, {"point": "intermediate 2", "what": "an intermediate with the bond broken and a new group on the centre", "molecules": "GeSi₉H₁₇O₃⁻ + 3 H₂O", "free_energy_at_25_C_kJ_per_mol": {"ωB97M-V": -60.1, "PBE0-D3(BJ)": -54.0, "r²SCAN-D4": -62.9, "LC-ωPBE-D3(BJ)": -31.3, "ωB97M-V in C-PCM": -63.5}, "energy_without_thermal_terms_by_ωB97M-V_kJ_per_mol": -139.5, "centre": "Si2", "centre's_charge": 1.59, "centre's_neighbours": [{"atoms": "Si2–Ge11", "group": "GeH(Si)(Si), which leaves", "length_ang": 4.31, "bond_order": 0, "charge": -0.5}, {"atoms": "Si2–O1", "group": "OH", "length_ang": 1.659, "bond_order": 0.7, "charge": -0.89, "hydrogen_bonds_accepted": 1, "angle_from_the_leaving_atom": 43}, {"atoms": "Si2–O3", "group": "OH", "length_ang": 1.643, "bond_order": 0.76, "charge": -0.93, "hydrogen_bonds_accepted": 0, "angle_from_the_leaving_atom": 97}, {"atoms": "Si2–Si4", "group": "SiH(Si)(Si)", "length_ang": 2.349, "bond_order": 0.86, "charge": -0.11, "angle_from_the_leaving_atom": 80}, {"atoms": "Si2–O13", "group": "OH", "length_ang": 1.637, "bond_order": 0.78, "charge": -0.93, "hydrogen_bonds_accepted": 0, "angle_from_the_leaving_atom": 149}]}, {"point": "saddle 3", "what": "Between the two ends of its descents, H18 moves from O3 to Ge11.", "unstable_mode_per_cm": "1435i", "that_mode_mostly_changes": ["O3–H18", "Ge11–H18"], "free_energy_at_25_C_kJ_per_mol": {"ωB97M-V": -29.8, "PBE0-D3(BJ)": -27.3, "r²SCAN-D4": -44.9, "LC-ωPBE-D3(BJ)": -10.3, "ωB97M-V in C-PCM": -34.5}, "energy_without_thermal_terms_by_ωB97M-V_kJ_per_mol": -88.9, "centre": "Si2", "centre's_charge": 1.57, "centre's_neighbours": [{"atoms": "Si2–Ge11", "group": "GeH₂(Si)(Si), which leaves", "length_ang": 4.225, "bond_order": 0, "charge": -0.27}, {"atoms": "Si2–O1", "group": "OH", "length_ang": 1.665, "bond_order": 0.71, "charge": -0.92, "hydrogen_bonds_accepted": 0, "angle_from_the_leaving_atom": 113}, {"atoms": "Si2–O3", "group": "O", "length_ang": 1.619, "bond_order": 0.83, "charge": -0.96, "hydrogen_bonds_accepted": 3, "angle_from_the_leaving_atom": 37}, {"atoms": "Si2–Si4", "group": "SiH(Si)(Si)", "length_ang": 2.352, "bond_order": 0.85, "charge": -0.11, "angle_from_the_leaving_atom": 79}, {"atoms": "Si2–O13", "group": "OH", "length_ang": 1.65, "bond_order": 0.75, "charge": -0.94, "hydrogen_bonds_accepted": 0, "angle_from_the_leaving_atom": 140}], "other_changing_bonds": [{"atoms": "O3–H18", "length_ang": 1.299, "bond_order": 0.33}, {"atoms": "Ge11–H18", "length_ang": 1.788, "bond_order": 0.59}]}, {"point": "the products' complex", "molecules": "GeSi₉H₁₇O₃⁻ + 3 H₂O", "free_energy_at_25_C_kJ_per_mol": {"ωB97M-V": -95.5, "PBE0-D3(BJ)": -78.4, "r²SCAN-D4": -95.3, "LC-ωPBE-D3(BJ)": -79.7, "ωB97M-V in C-PCM": -90.4}, "energy_without_thermal_terms_by_ωB97M-V_kJ_per_mol": -160.5, "centre": "Si2", "centre's_charge": 1.58, "centre's_neighbours": [{"atoms": "Si2–Ge11", "group": "GeH₂(Si)(Si), which leaves", "length_ang": 6.905, "bond_order": 0, "charge": 0.07}, {"atoms": "Si2–O1", "group": "O", "length_ang": 1.591, "bond_order": 0.97, "charge": -1.09, "hydrogen_bonds_accepted": 2}, {"atoms": "Si2–O3", "group": "OH", "length_ang": 1.673, "bond_order": 0.7, "charge": -0.92, "hydrogen_bonds_accepted": 0}, {"atoms": "Si2–Si4", "group": "SiH(Si)(Si)", "length_ang": 2.359, "bond_order": 0.8, "charge": -0.12}, {"atoms": "Si2–O13", "group": "OH", "length_ang": 1.661, "bond_order": 0.72, "charge": -0.95, "hydrogen_bonds_accepted": 0}], "imaginary_modes_counted_as_real_per_cm": ["22i"]}], "barrier": {"at_25_C_kJ_per_mol": {"ωB97M-V": 60.4, "PBE0-D3(BJ)": 66.6, "r²SCAN-D4": 60.8, "LC-ωPBE-D3(BJ)": 66.3, "ωB97M-V in C-PCM": 53.6}, "range_over_the_methods_kJ_per_mol": 13.0, "that_range_as_percent_of_ωB97M-V's_barrier": 22, "by_ωB97M-V_it_runs": "from the reactants' complex to saddle 1", "its_parts_by_ωB97M-V_kJ_per_mol": {"energy_in_a_vacuum": 24.2, "the_continuum": 28.5, "zero_point_energy": 0.2, "thermal_enthalpy": -5.2, "minus_T_times_entropy": 12.7}, "the_same_rise_by_the_structures'_B3LYP-D4_kJ_per_mol": 74.0}, "rates": [{"celsius": 25, "barrier_by_ωB97M-V_kJ_per_mol": 60.4, "log10_of_the_rate_per_second_with_1_mol_per_L_of_etchant": {"ωB97M-V": 2.2, "PBE0-D3(BJ)": 1.1, "r²SCAN-D4": 2.1, "LC-ωPBE-D3(BJ)": 1.2, "ωB97M-V in C-PCM": 3.4}, "log10_of_the_dilute_rate_constant_from_the_separate_reactants_by_ωB97M-V_L_per_mol_s": 6.6}, {"celsius": 80, "barrier_by_ωB97M-V_kJ_per_mol": 62.2, "log10_of_the_rate_per_second_with_1_mol_per_L_of_etchant": {"ωB97M-V": 3.7, "PBE0-D3(BJ)": 2.7, "r²SCAN-D4": 3.6, "LC-ωPBE-D3(BJ)": 2.8, "ωB97M-V in C-PCM": 4.7}}], "net_reaction": {"about": "That bond's reaction with the neutral reagent, between separate molecules in the continuum with no explicit water, each at 1 mol/L but for water, which is pure. Against eight measured equilibria, ωB97M-V's net reactions are 28 kJ/mol (109%) too favourable for the four in which HF replaces a borate's OH, and 6 (47%) off on average for the rest.", "smiles": "O + O[Si]1(O)[SiH]2[SiH2][SiH]3[SiH2][SiH]([SiH2]2)[SiH2][GeH]1[SiH2]3 >> O[Si](O)(O)[SiH]1[SiH2][SiH]2[SiH2][GeH2][SiH2][SiH]([SiH2]2)[SiH2]1", "free_energy_at_25_C_kJ_per_mol": {"ωB97M-V": -60.1, "PBE0-D3(BJ)": -42.5, "r²SCAN-D4": -57.5, "LC-ωPBE-D3(BJ)": -48.2, "ωB97M-V in C-PCM": -62.3}, "energy_without_thermal_terms_by_ωB97M-V_kJ_per_mol": -86.3}, "other_saddles_or_held_points": {"about": "These are the structures' own B3LYP-D4 energies, with no thermal terms, above the reactants' complex. None is on the paths above.", "list": [{"between": ["intermediate 2", "an intermediate with the bond broken and a new group on the centre"], "is_a_saddle": true, "energy_kJ_per_mol": 45.0, "changing_bonds_ang": ["O–H 1.46", "O–H 1.06", "O–H 1.26", "O–H 1.17"]}, {"between": ["intermediate 2", "an intermediate with the bond broken and a new group on the centre"], "is_a_saddle": true, "energy_kJ_per_mol": 51.4, "changing_bonds_ang": ["O–H 1.17", "O–H 1.25", "O–H 1.59", "O–H 1.02"]}, {"between": ["the reactants' complex", "an intermediate with the bond broken and a new group on the centre"], "is_a_saddle": true, "energy_kJ_per_mol": 83.4, "changing_bonds_ang": ["Si–Ge 2.80", "Si–O 1.99"]}, {"between": ["the reactants' complex", "an intermediate with the bond broken and a new group on the centre"], "is_a_saddle": true, "energy_kJ_per_mol": 91.1, "changing_bonds_ang": ["Si–Ge 2.83", "Si–O 2.00", "O–H 1.60"]}]}, "starts_in_the_search": 9630, "series": ["M(OH)₂–M′ in a ten-atom cage, as on a (100) face, in which what changes is the elements", "Si(OH)₂–Ge on an edge of a ten-atom cage cut from silicon and capped with H, as on a (100) face, with Si elsewhere with each etchant"], "structures_ang": {"the separate cluster": ["O 2.396 -1.048 -2.482", "Si 1.957 0.126 -1.388", "O 2.993 1.426 -1.440", "Si -0.138 0.924 -2.066", "Si -0.821 2.575 -0.543", "Si -0.976 1.686 1.625", "Si -2.504 -0.097 1.616", "Si -1.804 -1.776 0.129", "Si -1.653 -0.868 -2.031", "Si 0.284 -2.594 0.819", "Ge 1.867 -0.798 0.825", "Si 1.120 0.905 2.333", "H 3.134 -1.639 -2.262", "H 3.863 1.353 -1.016", "H -0.049 1.498 -3.440", "H 0.149 3.705 -0.560", "H -2.150 3.110 -0.949", "H -1.461 2.748 2.555", "H -3.848 0.401 1.209", "H -2.624 -0.662 2.989", "H -2.806 -2.882 0.126", "H -1.213 -1.916 -2.994", "H -2.998 -0.393 -2.458", "H 0.743 -3.668 -0.104", "H 0.164 -3.183 2.181", "H 3.261 -1.318 1.254", "H 2.102 2.024 2.358", "H 1.012 0.361 3.715"], "the reactants' complex": ["O 1.238 2.423 -0.673", "Si 0.000 1.319 -0.484", "O -1.464 1.970 -0.590", "Si 0.406 -0.323 -2.130", "Si 2.607 -1.117 -1.948", "Si 2.966 -2.083 0.161", "Si 1.479 -3.884 0.403", "Si -0.743 -3.136 0.266", "Si -1.071 -2.122 -1.828", "Si -1.102 -1.604 2.004", "Ge 0.323 0.292 1.682", "Si 2.573 -0.511 1.859", "O -1.782 4.012 1.049", "O -2.516 2.309 -3.018", "O 0.922 4.367 1.243", "O -3.726 0.669 -0.012", "H 1.233 3.157 -0.007", "H -1.718 3.222 0.428", "H 0.206 0.229 -3.505", "H 2.889 -2.139 -2.997", "H 3.567 0.004 -2.158", "H 4.368 -2.593 0.242", "H 1.740 -4.892 -0.663", "H 1.701 -4.554 1.716", "H -1.663 -4.304 0.405", "H -0.854 -3.149 -2.886", "H -2.481 -1.656 -1.948", "H -2.534 -1.188 2.027", "H -0.828 -2.272 3.309", "H 0.070 1.294 2.842", "H 2.830 -1.149 3.182", "H 3.537 0.618 1.721", "H -2.189 3.666 1.857", "H -2.637 1.411 -3.359", "H -2.111 2.180 -2.112", "H 1.229 4.028 2.098", "H -0.067 4.296 1.279", "H -2.855 1.119 -0.199", "H -3.548 0.092 0.745"], "saddle 1": ["O -0.955 2.302 -0.629", "Si 0.044 1.106 -0.030", "O 1.143 1.531 1.152", "Si 0.708 -0.674 -1.416", "Si -1.126 -1.636 -2.527", "Si -2.668 -2.591 -1.040", "Si -1.568 -4.228 0.234", "Si 0.212 -3.276 1.433", "Si 1.722 -2.331 -0.093", "Si -0.627 -1.595 2.833", "Ge -1.604 0.115 1.470", "Si -3.472 -0.899 0.368", "O 0.966 4.329 1.767", "O 1.547 4.917 -0.904", "O 1.534 2.362 -1.430", "O 3.601 1.858 -0.020", "H -0.431 2.845 -1.246", "H 2.080 1.658 0.862", "H 1.694 -0.296 -2.471", "H -0.629 -2.685 -3.463", "H -1.811 -0.602 -3.355", "H -3.777 -3.226 -1.812", "H -1.055 -5.300 -0.666", "H -2.530 -4.864 1.178", "H 0.901 -4.342 2.221", "H 2.880 -1.748 0.643", "H 2.261 -3.408 -0.974", "H 0.484 -1.037 3.655", "H -1.614 -2.191 3.779", "H -2.182 1.184 2.443", "H -4.213 0.104 -0.450", "H -4.445 -1.475 1.340", "H 0.960 3.354 1.691", "H 0.797 5.329 -1.357", "H 1.154 4.622 0.845", "H 1.531 3.944 -1.191", "H 1.576 2.047 -2.344", "H 4.032 2.695 0.209", "H 2.880 2.099 -0.705"], "intermediate 1": ["O -0.593 2.128 -1.250", "Si 0.718 1.209 -0.657", "O 1.530 1.670 0.769", "Si 1.239 -0.873 -1.662", "Si -0.573 -1.974 -2.676", "Si -2.118 -2.815 -1.128", "Si -0.995 -4.284 0.317", "Si 0.711 -3.155 1.468", "Si 2.234 -2.339 -0.118", "Si -0.207 -1.331 2.616", "Ge -1.046 0.215 0.978", "Si -2.929 -0.983 0.082", "O 0.342 3.270 2.662", "O 1.688 4.832 -1.007", "O 1.925 2.103 -1.602", "O -0.804 4.472 0.392", "H -0.349 2.684 -2.008", "H 2.372 2.120 0.587", "H 2.251 -0.710 -2.758", "H -0.040 -3.091 -3.511", "H -1.268 -1.040 -3.611", "H -3.196 -3.558 -1.849", "H -0.422 -5.423 -0.458", "H -1.962 -4.866 1.292", "H 1.408 -4.119 2.373", "H 3.357 -1.643 0.577", "H 2.837 -3.489 -0.854", "H 0.875 -0.712 3.439", "H -1.221 -1.842 3.589", "H -1.754 1.299 1.870", "H -3.721 -0.131 -0.856", "H -3.898 -1.466 1.113", "H -0.374 2.746 3.052", "H 0.843 4.818 -0.509", "H 0.782 2.644 2.036", "H 1.823 3.890 -1.260", "H 1.910 1.945 -2.556", "H -0.463 4.145 1.255", "H -0.910 3.654 -0.135"], "saddle 2": ["O -0.435 2.197 -1.324", "Si 0.915 1.313 -0.852", "O 1.524 1.710 0.661", "Si 1.185 -0.864 -1.646", "Si -0.749 -1.822 -2.577", "Si -2.175 -2.892 -1.053", "Si -0.907 -4.360 0.268", "Si 0.678 -3.161 1.517", "Si 2.188 -2.227 -0.014", "Si -0.348 -1.396 2.668", "Ge -1.156 0.120 0.968", "Si -3.069 -1.189 0.282", "O 0.184 3.155 2.599", "O 1.925 4.920 -1.023", "O 2.131 2.152 -1.723", "O -0.594 4.575 0.298", "H -0.266 2.748 -2.107", "H 2.384 2.161 0.615", "H 2.177 -0.820 -2.775", "H -0.287 -2.797 -3.610", "H -1.504 -0.761 -3.305", "H -3.188 -3.677 -1.823", "H -0.227 -5.377 -0.586", "H -1.815 -5.108 1.186", "H 1.425 -4.114 2.394", "H 3.224 -1.427 0.702", "H 2.913 -3.318 -0.730", "H 0.715 -0.771 3.516", "H -1.326 -1.980 3.642", "H -1.895 1.175 1.904", "H -4.005 -0.409 -0.588", "H -3.937 -1.801 1.338", "H -0.614 2.643 2.807", "H 1.073 4.883 -0.536", "H 0.668 2.579 1.962", "H 2.062 3.999 -1.327", "H 2.212 1.960 -2.668", "H -0.363 4.213 1.183", "H -0.727 3.768 -0.240"], "intermediate 2": ["O 1.802 1.377 -1.077", "Si 1.486 2.234 0.307", "O 0.791 3.682 -0.044", "Si 0.182 0.986 1.810", "Si -2.154 1.186 1.555", "Si -3.306 -0.542 0.453", "Si -2.456 -2.607 1.166", "Si -0.203 -2.733 0.526", "Si 0.917 -1.243 1.948", "Si 0.024 -2.305 -1.774", "Ge -0.779 -0.134 -2.492", "Si -3.095 -0.449 -1.882", "O 2.930 2.623 0.974", "O 3.766 -0.561 -1.020", "O 4.626 0.554 1.336", "O -1.281 3.252 -1.753", "H 1.009 1.014 -1.563", "H 4.377 0.038 0.529", "H 0.462 1.599 3.147", "H -2.467 2.496 0.914", "H -2.707 1.262 2.940", "H -4.733 -0.426 0.888", "H -3.244 -3.708 0.539", "H -2.584 -2.768 2.644", "H 0.313 -4.098 0.859", "H 2.389 -1.290 1.725", "H 0.686 -1.712 3.347", "H 1.488 -2.457 -2.062", "H -0.604 -3.498 -2.431", "H -0.920 -0.512 -4.030", "H -3.803 -1.665 -2.401", "H -3.937 0.701 -2.342", "H 3.567 1.882 1.165", "H 3.328 -1.425 -0.967", "H 3.030 0.089 -1.105", "H -2.123 3.202 -1.271", "H 4.325 0.008 2.079", "H -1.090 2.319 -2.004", "H -0.006 3.631 -0.632"], "saddle 3": ["O -0.417 -3.814 0.429", "Si 0.501 -2.528 -0.096", "O -0.144 -1.779 -1.378", "Si 0.880 -1.081 1.720", "Si -1.058 -0.637 2.984", "Si -2.157 1.395 2.573", "Si -0.570 3.121 2.534", "Si 0.895 2.790 0.733", "Si 2.124 0.836 1.155", "Si -0.314 2.678 -1.273", "Ge -1.819 0.803 -1.266", "Si -3.315 1.337 0.535", "O 1.912 -3.293 -0.480", "O 1.562 -0.531 -3.083", "O -1.290 -3.197 -3.384", "O 3.682 -1.739 -1.857", "H -1.303 -3.613 0.764", "H -0.902 -0.732 -1.252", "H 1.760 -1.853 2.653", "H -0.669 -0.658 4.425", "H -2.015 -1.767 2.791", "H -3.098 1.625 3.712", "H 0.190 3.155 3.818", "H -1.259 4.436 2.398", "H 1.876 3.920 0.697", "H 3.039 1.131 2.297", "H 2.998 0.525 -0.013", "H 0.688 2.532 -2.376", "H -0.950 4.015 -1.482", "H -2.705 1.083 -2.535", "H -4.014 2.649 0.379", "H -4.397 0.314 0.664", "H 0.905 -0.954 -2.470", "H 3.003 -1.203 -2.339", "H 1.463 0.423 -2.939", "H 2.595 -2.755 -0.956", "H -0.905 -2.834 -4.194", "H -0.861 -2.683 -2.652", "H 4.091 -1.116 -1.235"], "the products' complex": ["O -3.311 -0.909 1.061", "Si -2.369 -2.166 1.313", "O -2.884 -3.582 0.586", "Si -0.180 -1.675 0.583", "Si 0.020 -1.739 -1.753", "Si 2.161 -1.107 -2.518", "Si 3.574 -0.610 -0.711", "Si 2.627 1.078 0.618", "Si 0.486 0.431 1.369", "Si 2.385 3.023 -0.666", "Ge 0.937 2.540 -2.509", "Si 1.913 0.810 -3.844", "O -2.298 -2.675 2.892", "O -3.095 0.853 -0.908", "O -1.860 -0.553 4.597", "O -3.176 1.035 2.820", "H -0.917 -0.330 4.566", "H -3.041 -3.539 -0.369", "H 0.833 -2.651 1.091", "H -0.989 -0.844 -2.383", "H -0.269 -3.122 -2.233", "H 2.762 -2.212 -3.323", "H 3.784 -1.835 0.112", "H 4.907 -0.175 -1.214", "H 3.518 1.342 1.786", "H 0.486 0.436 2.861", "H -0.500 1.459 0.933", "H 1.818 4.120 0.168", "H 3.698 3.486 -1.197", "H -0.422 2.050 -1.964", "H 1.051 0.511 -5.021", "H 3.230 1.286 -4.353", "H -2.117 -1.962 3.553", "H -3.130 0.166 -0.178", "H -2.162 1.105 -0.968", "H 0.672 3.807 -3.353", "H -2.298 0.120 4.013", "H -3.234 0.311 2.116", "H -2.610 1.718 2.431"]}, "run_times": ["search by a learned potential (OrbMol-v2) plus a model of solvation (39 atoms): 858 s on 32 vCPUs (AMD EPYC).", "convergence of saddles, with the descents to their ends, by B3LYP-D4 in C-PCM water, in PySCF, 8 runs (39 atoms): 1,469 to 3,596 s each on 32 vCPUs (AMD EPYC, Intel Xeon).", "relaxation of the lowest candidates by B3LYP-D4 in C-PCM water, in PySCF, 4 runs (39 atoms): 1,179 to 1,896 s each on 32 vCPUs (AMD EPYC).", "vibrations by B3LYP-D4 in C-PCM water, in PySCF, 17 runs (28 to 39 atoms): 830 to 2,918 s each on 32 vCPUs (AMD EPYC, Intel Xeon).", "def2-TZVPD single points in PySCF, in four functionals in SMD water, and in ωB97M-V also in C-PCM and a vacuum, 10 runs (39 atoms): 983 to 1,439 s each on 16 vCPUs (AMD EPYC, Intel Xeon).", "search by a learned potential (OrbMol-v2) plus a model of solvation, 3 runs (11 to 31 atoms): 298 to 592 s each on 16 vCPUs (AMD EPYC).", "relaxation of the lowest candidates by B3LYP-D4 in C-PCM water, in PySCF, 2 runs (28 to 31 atoms): 655 to 1,621 s each on 16 vCPUs (AMD EPYC, Intel Xeon).", "relaxation of the lowest candidates by B3LYP-D4 in C-PCM water, in PySCF, 2 runs (3 to 11 atoms): 17 to 108 s each on 4 vCPUs (AMD EPYC).", "vibrations by B3LYP-D4 in C-PCM water, in PySCF, 2 runs (3 to 11 atoms): 7 to 101 s each on 4 vCPUs (AMD EPYC).", "search by a learned potential (OrbMol-v2) plus a model of solvation (3 atoms): 10 s on 4 vCPUs (AMD EPYC).", "def2-TZVPD single points in PySCF, in four functionals in SMD water, and in ωB97M-V also in C-PCM and a vacuum, 2 runs (28 to 31 atoms): 785 to 1,054 s each on 8 vCPUs (Intel Xeon).", "def2-TZVPD single points in PySCF, in four functionals in SMD water, and in ωB97M-V also in C-PCM and a vacuum, 2 runs (3 to 11 atoms): 18 to 74 s each on 4 vCPUs (AMD EPYC)."]}